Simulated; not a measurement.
{"formula": "LaPtAs", "space_group": "I4_1md", "property": "plasma frequency and Fermi velocity", "method": {"name": "r²SCAN", "program": "The DFT code and BoltzTraP2 26.3.1", "known_error": "In our tests on 28 metals, its plasma frequencies missed the measured ones by 13% in the median and were mostly too high, most of all in the magnets Fe and FeSn, at 1.7 and 2.6 times the measured."}, "notes": ["BoltzTraP2 interpolated the bands from 161 irreducible k-points. The sums over the Fermi surface are at 300 K, without spin–orbit coupling. The plasma frequency is Drude's, unscreened. All electrons are taken to have one mean free path λ, which isn't calculated. Correlations that make electrons heavier are left out."], "caution": "The crystal's structure or ground state is in some doubt; see the notes after the results.", "values": {"plasma_frequency_eV": 2.39, "rms_fermi_velocity_1e5_m_per_s": 3.47, "resistivity_times_mean_free_path_1e-16_ohm_m2": 32.4, "lowest_plasma_frequency_eV": 1.63, "highest_plasma_frequency_eV": 2.69, "resistivity_times_mean_free_path_along_best_axis_1e-16_ohm_m2": 24.9, "resistivity_times_mean_free_path_along_worst_axis_1e-16_ohm_m2": 82.1}, "structure": {"cell": {"a": 4.242, "c": 15.16}, "sites": [["La", "4a", 0, 0, 0], ["Pt", "4a", 0, 0, 0.417], ["As", "4a", 0, 0, 0.5828]], "relaxed_in": "r²SCAN", "starting_structure": "a calculated one from the Alexandria database"}, "ground_state": {"method": "r²SCAN", "program": "dft", "energy_above_hull_meV_per_atom": 26, "magnetic_order": "none"}, "notes_on_the_results": {"notes": ["The plasma frequency is 2.69 eV in the ab plane and 1.63 along c, with a root mean square of 2.39. On their own k-mesh, these sums have 0.41 states per eV and atom at the Fermi level.", "The resistivity times λ is 24.9 × 10⁻¹⁶ Ω m² in the ab plane and 82.1 along c, with a harmonic mean of 32.4.", "The remaining notes are on the crystal's structure and ground state.", "The crystal lies 26 meV per atom above another structure of this formula, one built by analogy with a form of SmPtAs, in space group P6_3/mmc."]}, "run_times": {"this_property": ["r²SCAN single point with band energies, 2 runs (6 atoms, 400 k-points): 28 s (bands at 60 k-points) and 40 s (bands at 161 k-points) on 4 vCPUs (Intel Xeon).", "r²SCAN single point with band energies (6 atoms, 400 k-points, bands at 320 k-points): 19 s on 16 vCPUs (Intel Xeon).", "BoltzTraP2, band interpolation and Boltzmann transport, 2 runs (6 atoms, 5 bands): 2 s (60 irreducible k-points) and 5 s (161 irreducible k-points) on 4 vCPUs (AMD EPYC).", "Together these used 10 vCPU-minutes."]}}